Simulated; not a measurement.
{"formula": "Rb5ErMo4O16", "space_group": "P2/c", "property": "orbital make-up of the electronic states", "method": {"name": "r²SCAN, with Löwdin's projections of the states", "program": "our DFT code", "known_error": "In our tests on 61 crystals, our DFT code and VASP agreed within 0.05 eV on a centre and 1 point on a share nine times in ten, but another choice of orbitals often changes a share by 10 to 60% of itself, and typically moves a centre by 0.1 eV, or by 0.3 for an early metal's d and 0.7 for a metal's p."}, "notes": ["Our DFT code projects the states on free atoms' orbitals, made orthogonal by Löwdin's method, and our own script averages over energy, so counts and shares are approximate.", "A shell's centre is the mean energy of the middle 80% of its filled states, over all its element's atoms, and its marks are the means around their 10% and 90% points. Its count includes its share of the bonds, so a formally empty shell has one too.", "What a shell has below the lowest energy that is counted, as in the 2s bands of N, O and F, is left out, so its count can be short.", "Energies are from the valence-band top, and states are counted down to −12 eV, or −17 for Rb 4p. A shell may have gaps between its marks, so its centre is a mean and needn't be a level. Weight in a distant band can pull a mark far out, and the centre too.", "The shares of the highest filled and the lowest empty state are means over any states that are degenerate with them. Those within 0.3 eV can differ, since a flatter band nearby can outweigh that state.", "The rest of the states lies in shells that aren't named, such as most elements' outer s, or in no orbital, as between the atoms. Most metals' empty p shells aren't projected on, so their neighbours' counts and shares take in part of that weight.", "The d shell of Er is wide enough to take in part of the neighbours' states, so its weight in the filled states can be too high.", "These states are calculated without spin–orbit coupling, which would split Rb 4p.", "The remaining notes are on the crystal's structure and ground state.", "Er is calculated as trivalent, with its 4f electrons held in the core, so their moment and levels are left out. Its PAW file is pslibrary's, regenerated with an added f projector that was set by agreement with VASP.", "The gap in r²SCAN is usually too narrow, but the 4f levels that are left out, above all Pr's and Tb's, can really lie inside a wide gap, and make the real one narrower still."], "values": {"filled_shells": {"Rb 4p": {"electrons_per_atom": 6.0, "centre_eV": -8.19, "lower_mark_eV": -8.6, "upper_mark_eV": -7.7}, "Er 5d": {"electrons_per_atom": 1.1, "centre_eV": -2.6, "lower_mark_eV": -3.9, "upper_mark_eV": -1.0}, "Mo 4d": {"electrons_per_atom": 3.4, "centre_eV": -3.25, "lower_mark_eV": -3.9, "upper_mark_eV": -2.8}, "O 2p": {"electrons_per_atom": 4.8, "centre_eV": -1.58, "lower_mark_eV": -3.5, "upper_mark_eV": -0.2}}, "shares_within_0.3_eV_of_the_valence_band_top_percent": {"O 2p": 98, "the rest": 2}, "shares_within_0.3_eV_of_the_conduction_band_bottom_percent": {"Mo 4d": 55, "O 2p": 34, "Er 5d": 4, "the rest": 8}, "shares_of_the_highest_filled_state_percent": {"O 2p": 98, "the rest": 1}, "shares_of_the_lowest_empty_state_percent": {"Mo 4d": 54, "O 2p": 31, "Er 5d": 6, "the rest": 9}}, "structure": {"cell": {"a": 11.505, "b": 8.019, "c": 11.17, "beta": 113.53}, "sites": [["Rb", "2e", 0, 0.113, 0.25], ["Rb", "4g", 0.089, 0.3707, 0.6437], ["Rb", "4g", 0.3919, 0.1545, 0.8423], ["Er", "2f", 0.5, 0.409, 0.25], ["Mo", "4g", 0.2133, 0.1532, 0.0542], ["Mo", "4g", 0.3022, 0.3516, 0.4432], ["O", "4g", 0.1294, 0.2904, 0.1117], ["O", "4g", 0.1433, 0.4058, 0.3944], ["O", "4g", 0.1495, 0.1736, 0.8832], ["O", "4g", 0.1902, 0.0492, 0.6006], ["O", "4g", 0.3197, 0.142, 0.4147], ["O", "4g", 0.3732, 0.4711, 0.3537], ["O", "4g", 0.3838, 0.388, 0.6159], ["O", "4g", 0.3807, 0.2119, 0.1201]], "relaxed_in": "r²SCAN", "starting_structure": "a calculated one from the Materials Project"}, "ground_state": {"method": "r²SCAN", "program": "our DFT code", "energy_above_hull_meV_per_atom": 0, "magnetic_order_without_4f_moments": "none"}, "notes_on_the_results": {"notes": ["The highest energy at which Rb 4p holds most of the states is −7.62 eV, and the next band begins 3.40 eV above that."]}, "run_times": {"this_property": ["Our DFT code, r²SCAN single point with density of states (52 atoms, 3×3×3 k-mesh, 252-point k-mesh for the density of states): 5.0 min on 16 vCPUs (AMD EPYC)."]}}